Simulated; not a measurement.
{"formula": "Ni5RhZn4", "space_group": "P4/mmm", "property": "optical response and colour of a metal", "method": {"name": "r²SCAN", "program": "dft", "known_error": "In our tests on 21 metals, its reflectance near 633 nm missed the measured one by 4 percentage points in the median, but by 19 to 28 in copper, TiN and AuAl₂, and in an earlier test by 38 in VN."}, "notes": ["The spectrum is that of independent particles, without local fields or spin–orbit coupling. The free electrons' damping isn't calculated, but taken as 0.1 eV. The transitions between bands are smeared by 0.1 eV, and their lifetimes, which would smooth peaks and dips, are left out.", "A reflectance is a flat surface's at normal incidence, and the colour is that of its mirror reflection in daylight. They and ε are means over polarisations. The film is free-standing and has that mean ε, and the sunlight is AM1.5G. The sphere is far smaller than the wavelength, and a value for a range is a mean over photon energy.", "These are the figures of the magnetic order that is given, and can change much with that order. The plasma energy and colour can be far off if the moments are false.", "The lowest plasmon is taken as the first energy at which ε₁ rises through zero with an ε₂ under 2, or under 5 if that zero is sharp. The strongest peak of energy loss can lie far higher. Over 8 eV ε₁ often grazes zero, so the plasmon can be many eV wide, and another zero could have counted. Its energy hasn't been tested against measurement.", "The remaining notes are on the crystal's structure and ground state.", "r²SCAN can give a metal moments that are too large, or that the real one lacks, and can choose the wrong order."], "caution": "The crystal's structure or ground state is in some doubt; see the notes after the results.", "values": {"unscreened_plasma_energy_of_free_electrons_eV": 5.47, "least_unscreened_plasma_energy_over_polarisations_eV": 5.41, "polarisation_of_plasmon_and_onset": "none, as they are those of the mean ε", "lowest_plasmon_eV": 12.39, "interband_onset_eV": null, "reflectance_percent": {"450 nm": 54, "550 nm": 64, "633 nm": 68, "650 nm": 68}, "permittivity_at_633_nm": {"ε1": -13, "ε2": 20}, "interband_ε2": {"0.5 eV": 108, "0.75 eV": 43, "1 eV": 34, "1.25 eV": 29, "1.5 eV": 26, "2 eV": 19, "3 eV": 8.7, "5 eV": 7.4}, "plasmonic_quality_−ε1/ε2_at_633_nm": 0.62, "colour_CIELAB": {"L*": 84, "a*": 0, "b*": 10, "C*": 10}, "sunlight_absorbed_by_an_opaque_piece_percent": 33, "daylight_through_a_10_nm_film_percent": 27, "width_of_hyperbolic_range_eV": 0.0, "absorption_of_a_small_sphere_in_water_um2_per_um3": {"400 to 700 nm": 21, "700 to 1350 nm": 4.2}, "mean_interband_ε2_from_800_to_2500_nm": 41}, "structure": {"cell": {"a": 2.656, "c": 16.643}, "sites": [["Ni", "1a", 0, 0, 0], ["Ni", "2g", 0, 0, 0.196], ["Ni", "2g", 0, 0, 0.3948], ["Rh", "1d", 0.5, 0.5, 0.5], ["Zn", "2h", 0.5, 0.5, 0.098], ["Zn", "2h", 0.5, 0.5, 0.2942]], "relaxed_in": "r²SCAN", "starting_structure": "a calculated one from the Alexandria database"}, "ground_state": {"method": "r²SCAN", "program": "dft", "energy_above_hull_meV_per_atom": 61, "magnetic_order": "ferromagnetic", "kind_of_order_is_decided_in_this_method": false}, "notes_on_the_results": {"notes": ["The free electrons' plasma energy is 5.47 eV (5.4 across c and 5.6 along c). The mean ε₁ first rises through zero at 3.44 eV, but with an ε₂ of 9.0 that is too damped to count as a plasmon. The lowest zero that is sharp, or has little loss, is the plasmon at 12.39 eV.", "Up to 8 eV, the mean ε₂ of the transitions between bands has a local peak of 13 at 4.2 eV. It is already over 1 at 0.3 eV, the lowest energy that is looked at, so no onset is given. A clear window, in which it stays under 1 just above the plasmon, is looked for only where the plasmon lies under 5 eV.", "Between 0.5 and 5 eV, a small sphere of it in water absorbs with its most prominent peak at 3.12 eV, where its cross-section for each volume is 38 μm² per μm³ and ε is −1.6 + 7.8i for the polarisation that absorbs most. By 5 eV that cross-section has risen further, to 72. The sphere's plasmon needs ε₁ near −3.5 and a small ε₂.", "From 3.30 eV to 4.16 eV, ε₁ is negative for one polarisation and positive for another. But to count as hyperbolic it has to be larger in size than ε₂ in both, and no such range is 0.05 eV wide. Within that stretch it comes nearest at 4.02 eV, where ε is 4.5 + 13i across c and −3.3 + 9.6i along c.", "The remaining notes are on the crystal's structure and ground state.", "The magnetic order is undecided, since the lowest states are too close to rank with confidence.", "The ground state leaves out spin–orbit coupling, which is strong on Rh, and can change or remove the moments, and with them the order and any gap."]}, "run_times": {"this_property": ["r²SCAN single point with independent-particle optics (10 atoms, 784 k-points, 151 bands, k·p interpolation between the k-points, spin-polarised): 6.5 min on 4 vCPUs (AMD EPYC)."]}}